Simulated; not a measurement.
{"formula": "VMn4Ru", "space_group": "C2", "property": "orbital make-up of the electronic states", "method": {"name": "r²SCAN, with Löwdin's projections of the states", "program": "our DFT code", "known_error": "In our tests on 61 crystals, our DFT code and VASP agreed within 0.05 eV on a centre and 1 point on a share nine times in ten, but another choice of orbitals often changes a share by 10 to 60% of itself, and typically moves a centre by 0.1 eV, or by 0.3 for an early metal's d and 0.7 for a metal's p."}, "notes": ["Our DFT code projects the states on free atoms' orbitals, made orthogonal by Löwdin's method, and our own script averages over energy, so counts and shares are approximate.", "A shell's centre is the mean energy of the middle 80% of its filled states, over all its element's atoms, and its marks are the means around their 10% and 90% points. Its count includes its share of the bonds, so a formally empty shell has one too.", "Energies are from the Fermi level, and states are counted down to −12 eV, or −17 for V 3d. A shell may have gaps between its marks, so its centre is a mean and needn't be a level. Weight in a distant band can pull a mark far out, and the centre too.", "Densities of states are of both spins, and are converged to about 5%, except beside narrow peaks and in dips. Those at the Fermi level are averaged over about 0.1 eV, so beside a steep edge they take in its tail.", "The rest of the states lies in shells that aren't named, such as most elements' outer s, or in no orbital, as between the atoms. Most metals' empty p shells aren't projected on, so their neighbours' counts and shares take in part of that weight.", "The remaining notes are on the crystal's structure and ground state.", "r²SCAN can give a metal moments that are too large, or that the real one lacks, and can choose the wrong order.", "r²SCAN's large moments on Mn made several metals' volumes over 5% too large in our tests."], "structure": {"cell": {"a": 6.88, "b": 6.855, "c": 4.811, "beta": 133.84}, "sites": [["V", "2a", 0, 0, 0], ["Mn", "4c", 0.0481, 0.6212, 0.7889], ["Mn", "4c", 0.2449, 0.8866, 0.7087], ["Ru", "2b", 0, 0.2551, 0.5]], "relaxed_in": "r²SCAN", "starting_structure": "a calculated one from the Alexandria database"}, "values": {"filled_shells": {"V 3d": {"electrons_per_atom": 3.9, "centre_eV": -1.63, "lower_mark_eV": -3.9, "upper_mark_eV": -0.4}, "Mn 3d": {"electrons_per_atom": 5.7, "centre_eV": -3.13, "lower_mark_eV": -4.6, "upper_mark_eV": -1.0}, "Ru 4d": {"electrons_per_atom": 7.5, "centre_eV": -2.34, "lower_mark_eV": -4.4, "upper_mark_eV": -0.7}}, "states_at_the_fermi_level_per_eV_per_atom": 0.91, "mean_states_per_eV_per_atom_in_ranges_from_the_fermi_level": {"−1.5 to 0 eV": 0.94, "−0.3 to 0 eV": 0.74, "0 to 0.3 eV": 0.75, "0 to 1.5 eV": 1.12}, "shares_at_the_fermi_level_percent": {"Mn 3d": 46, "V 3d": 22, "Ru 4d": 19, "the rest": 13}, "states_at_the_fermi_level_per_eV_per_atom_of_its_element": {"V 3d": 1.22, "Mn 3d": 0.63, "Ru 4d": 1.03}}, "ground_state": {"method": "r²SCAN", "program": "our DFT code", "energy_above_hull_meV_per_atom": 253, "magnetic_order": "antiferromagnetic"}, "notes_on_the_results": {"notes": ["Within 1.5 eV of the Fermi level the density of states, per eV and atom and averaged over about 0.1 eV, is highest (1.44) at +0.90 eV. Within 1.5 eV of the Fermi level it is lowest (0.55) at −0.30 eV.", "The remaining notes are on the crystal's structure and ground state.", "The crystal's relaxation began in space group F-43m with 6 atoms in the primitive cell, and didn't keep that symmetry."]}, "run_times": {"this_property": ["Our DFT code, r²SCAN single point with density of states (12 atoms, 320 k-points, 1,960-point k-mesh for the density of states, spin-polarised): 96 s on 16 vCPUs (AMD EPYC)."]}}